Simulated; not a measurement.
{"formula": "La2ScRh3Sb4", "space_group": "P-4m2", "property": "orbital make-up of the electronic states", "method": {"name": "r²SCAN, with Löwdin's projections of the states", "program": "our DFT code", "known_error": "In our tests on 61 crystals, our DFT code and VASP agreed within 0.05 eV on a centre and 1 point on a share nine times in ten, but another choice of orbitals often changes a share by 10 to 60% of itself, and typically moves a centre by 0.1 eV, or by 0.3 for an early metal's d and 0.7 for a metal's p."}, "notes": ["Our DFT code projects the states on free atoms' orbitals, made orthogonal by Löwdin's method, and our own script averages over energy, so counts and shares are approximate.", "A shell's centre is the mean energy of the middle 80% of its filled states, over all its element's atoms, and its marks are the means around their 10% and 90% points. Its count includes its share of the bonds, so a formally empty shell has one too.", "Energies are from the Fermi level, and states are counted down to −12 eV, or −17 for La 5d, Sc 3d, Sb 5s and Sb 5p. A shell may have gaps between its marks, so its centre is a mean and needn't be a level. Weight in a distant band can pull a mark far out, and the centre too.", "Densities of states are of both spins, and are converged to about 5%, except beside narrow peaks and in dips. Those at the Fermi level are averaged over about 0.1 eV, so beside a steep edge they take in its tail.", "The rest of the states lies in shells that aren't named, such as most elements' outer s, or in no orbital, as between the atoms. Most metals' empty p shells aren't projected on, so their neighbours' counts and shares take in part of that weight.", "The d shells of La and Sc are wide enough to take in part of the neighbours' states, so their weight in the filled states and at the Fermi level can be too high.", "The f shell of La is empty in the free atom, so its count is mixed in from other states, and its weight in the filled states and at the Fermi level depends much on the projection.", "These states are calculated without spin–orbit coupling, which would split Sb 5p."], "structure": {"cell": {"a": 4.542, "c": 11.168}, "sites": [["La", "2g", 0, 0.5, 0.266], ["Sc", "1a", 0, 0, 0], ["Rh", "1b", 0.5, 0.5, 0], ["Rh", "2g", 0, 0.5, 0.6151], ["Sb", "1c", 0.5, 0.5, 0.5], ["Sb", "1d", 0, 0, 0.5], ["Sb", "2g", 0, 0.5, 0.8516]], "relaxed_in": "r²SCAN", "starting_structure": "a calculated one from the Alexandria database"}, "values": {"filled_shells": {"La 5d": {"electrons_per_atom": 2.1, "centre_eV": -2.49, "lower_mark_eV": null, "upper_mark_eV": -0.5}, "La 4f": {"electrons_per_atom": 0.2, "centre_eV": -1.58, "lower_mark_eV": -4.6, "upper_mark_eV": -0.2}, "Sc 3d": {"electrons_per_atom": 1.8, "centre_eV": -1.89, "lower_mark_eV": -5.6, "upper_mark_eV": -0.3}, "Rh 4d": {"electrons_per_atom": 8.5, "centre_eV": -2.51, "lower_mark_eV": -4.6, "upper_mark_eV": -1.0}, "Sb 5s": {"electrons_per_atom": 1.5, "centre_eV": -10.07, "lower_mark_eV": -11.5, "upper_mark_eV": -6.4}, "Sb 5p": {"electrons_per_atom": 3.4, "centre_eV": -3.55, "lower_mark_eV": -5.7, "upper_mark_eV": -1.1}}, "states_at_the_fermi_level_per_eV_per_atom": 0.44, "mean_states_per_eV_per_atom_in_ranges_from_the_fermi_level": {"−1.5 to 0 eV": 0.7, "−0.3 to 0 eV": 0.47, "0 to 0.3 eV": 0.41, "0 to 1.5 eV": 0.56}, "shares_at_the_fermi_level_percent": {"Rh 4d": 32, "Sb 5p": 20, "La 5d": 18, "Sc 3d": 17, "La 4f": 4, "Sb 5s": 3, "the rest": 5}, "states_at_the_fermi_level_per_eV_per_atom_of_its_element": {"La 5d": 0.4, "La 4f": 0.095, "Sc 3d": 0.77, "Rh 4d": 0.48, "Sb 5s": 0.031, "Sb 5p": 0.22}}, "ground_state": {"method": "r²SCAN", "program": "our DFT code", "energy_above_hull_meV_per_atom": 106, "magnetic_order": "none"}, "notes_on_the_results": {"notes": ["Part of La 5d lies far down, among the s bands, which pull its lower mark down to −7.5 eV, so that isn't given as a value.", "Within 1.5 eV of the Fermi level the density of states, per eV and atom and averaged over about 0.1 eV, is highest (1.20) at +1.00 eV. It stays above half of that from +0.73 to +1.13 eV. Within 1.5 eV of the Fermi level it is lowest (0.27) at +0.35 eV."]}, "run_times": {"this_property": ["Our DFT code, r²SCAN single point with density of states (10 atoms, 256 k-points, 1,350-point k-mesh for the density of states): 26 s on 16 vCPUs (AMD EPYC)."]}}